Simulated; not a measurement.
{"formula": "SbH3SO4F6", "space_group": "P-1", "property": "Bader charges", "method": {"name": "r²SCAN+rVV10, with Bader's analysis of the density", "program": "our DFT code", "known_error": "In our tests on over 100 crystals, our DFT code's and VASP's mean charges of an element differed by 0.01 e in the median, and by about 0.3 e at most, in perchlorates, where our DFT code's match a calculation with all the electrons."}, "notes": ["A Bader charge is not an oxidation state: in a salt it's usually smaller, and in an alloy it also counts how the atoms share the space.", "Our own script averages the atoms' charges, and gives any maximum of the density on a bond between two like atoms of a non-metal or metalloid to those atoms.", "The values leave out spin–orbit coupling.", "The remaining notes are on the crystal's structure and ground state.", "In a crystal of molecules, the gap in r²SCAN+rVV10 was typically 35 to 45% narrower than by G₀W₀ in our tests."], "values": {"mean_charges_e": {"Sb": 3.41, "H": 0.7, "S": 4.05, "O": -1.32, "F": -0.71}, "mean_basin_volumes_Å3": {"Sb": 8.1, "H": 1.2, "S": 3.6, "O": 16.1, "F": 15.0}}, "structure": {"cell": {"a": 4.958, "b": 7.676, "c": 9.418, "alpha": 87.33, "beta": 74.43, "gamma": 88.75}, "sites": [["Sb", "2i", 0.163, 0.2496, 0.3233], ["H", "2i", 0.1682, 0.0151, 0.8358], ["H", "2i", 0.1756, 0.4712, 0.8452], ["H", "2i", 0.4273, 0.7231, 0.4126], ["S", "2i", 0.4219, 0.24, 0.8187], ["O", "2i", 0.1948, 0.113, 0.8978], ["O", "2i", 0.3063, 0.8001, 0.1698], ["O", "2i", 0.3188, 0.4118, 0.8895], ["O", "2i", 0.3895, 0.2524, 0.6619], ["F", "2i", 0.0462, 0.4508, 0.2256], ["F", "2i", 0.12, 0.8776, 0.7306], ["F", "2i", 0.1106, 0.6898, 0.5012], ["F", "2i", 0.2724, 0.0518, 0.4186], ["F", "2i", 0.4249, 0.3894, 0.3762], ["F", "2i", 0.4213, 0.1966, 0.1445]], "relaxed_in": "r²SCAN+rVV10", "starting_structure": "a measured one, of the deuterated compound, from the Crystallography Open Database"}, "ground_state": {"method": "r²SCAN+rVV10", "program": "our DFT code", "energy_above_hull_meV_per_atom": 0, "magnetic_order": "none"}, "notes_on_the_results": {"notes": ["The remaining notes are on the crystal's structure and ground state.", "Its volume ends 7% smaller than in the measured structure from which it began. The calculation leaves out thermal and zero-point expansion."]}, "run_times": {"this_property": ["Our DFT code, r²SCAN+rVV10 single point with Bader charges (30 atoms, 128 k-points): 22 s on 16 vCPUs (AMD EPYC)."]}}